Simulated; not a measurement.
{"formula": "Sr3ZnRhO6", "space_group": "R-3c", "property": "magnetic ordering temperature, exchange couplings and magnons", "method": {"name": "r²SCAN fit to collinear orders' energies, with a classical Monte Carlo", "program": "The DFT code and UppASD 6.0.2", "known_error": "On insulators in our tests, it came within a quarter of the measured ordering temperature for 8 of 17, and was mostly too high."}, "notes": ["Those differ slightly, which adds to the error of any difference between the runs, and can by itself fail a check.", "The Curie–Weiss temperature is much rougher than an ordering temperature, and can have the wrong sign where couplings compete.", "With the same couplings, quantum spins S would have mean-field and Curie–Weiss temperatures (S + 1)/S times as large as these classical ones.", "The remaining notes are on the crystal's structure and ground state.", "r²SCAN can choose the wrong magnetic order, or give one to a crystal that really has none."], "caution": "Some of these results are doubtful; see the notes after them.", "structure": {"cell": {"a": 9.607, "c": 11.13}, "sites": [["Sr", "18e", 0.3649, 0, 0.25], ["Zn", "6a", 0, 0, 0.25], ["Rh", "6b", 0, 0, 0], ["O", "36f", 0.0202, 0.1726, 0.3877]], "relaxed_in": "r²SCAN", "starting_structure": "a measured one from the Crystallography Open Database"}, "values": {"curie_temperature_K": null}, "measured": ["The measured magnetic order is antiferromagnetic, noncollinear, with k = (0, 1/2, 1), by neutron diffraction, on a powder, at low temperature (Hillier et al., Physical Review B, 2011).", "The measured Néel temperature is 16 K, by muon spin relaxation, on a powder (Hillier et al., Physical Review B, 2011).", "A real order can be non-collinear, or repeat over a longer distance than any of the few arrangements that are calculated."], "ground_state": {"method": "r²SCAN", "program": "dft", "energy_above_hull_meV_per_atom": 0, "magnetic_order": "ferromagnetic"}, "notes_on_the_results": {"notes": ["The fit is too poor for any of the figures below to be given as a value. Such a misfit comes from couplings of more than two spins, from orbitals that are filled differently in different orders, or from longer couplings than could be fitted.", "The couplings are from the energies of collinear orders, with the relaxed crystal held. 11 runs were made, in cells of up to 44 atoms, of which 1 is left out, for moments that changed their sizes or directions. The k-meshes have 45 to 80 points. The order's distortion, which is averaged out of the structure, is left out of these runs too. It lowers the calculated order, so the model can understate that order's stability and its ordering temperature.", "They are fitted to E = −Σ J e·e over pairs of unit vectors, so a positive J favours parallel spins. There are 4 couplings, out to 9.3 Å, which take in those of longer bonds. Of the couplings, 3 are too small to tell from none, and taken as none. The fit misses the energies by 8.1 meV per spin, where those energies span 37 meV per spin. The spins are Rh 1.0 μB, by the orders' net moments.", "The chief couplings in meV, each with the first atom's number of such neighbours: Rh–Rh +14.4 (2 at 5.56 Å).", "All of one atom's couplings add up to: Rh +28.8 meV.", "In the model this order is stable against every small turn, so no spiral, canting or other order lies lower.", "In a classical Monte Carlo (UppASD) it orders at 3.0 K, against 111 K in mean field. Its couplings of over a twentieth of the strongest join the spins only into chains. The Monte Carlo's figure then rests on what little holds the order together, and on the shape of the sample that was simulated, so it isn't given as a value. Whether and where the real crystal orders would also depend on quantum fluctuations and on the anisotropy, which is left out. The Curie–Weiss temperature is +111 K.", "Magnons, by UppASD's linear spin-wave theory without anisotropy: their band is 115 meV wide, and some spins twist almost freely, at least in one direction, so no stiffness is given for the long waves.", "The remaining notes are on the crystal's structure and ground state.", "A distortion to a lower symmetry strains the crystal by up to 1.5% and shifts atoms by up to 0.09 Å, which is averaged out in the structure that is given.", "Without a U, the gap in r²SCAN of a compound with moments on an open d shell can be several times too narrow.", "The ground state leaves out spin–orbit coupling, which is strong on Rh, and can change or remove the moments, and with them the order and any gap."]}, "run_times": {"this_property": ["r²SCAN single point, 2 runs (spin-polarised): 26 s (22 atoms, 80 k-points) and 46 s (44 atoms, 50 k-points) on 16 vCPUs.", "r²SCAN single point (44 atoms, 45 k-points, spin-polarised): 9.1 min on 32 vCPUs (AMD EPYC).", "r²SCAN single point, 7 runs (44 atoms, spin-polarised): from 15 s (50 k-points) to 53 s (45 k-points) on 16 vCPUs (AMD EPYC), summing to 3.3 min.", "r²SCAN single point (22 atoms, 80 k-points, spin-polarised): 18 s on 4 vCPUs (AMD EPYC).", "UppASD, classical Heisenberg Monte Carlo temperature scan with the model's ground state and spin waves (4 spins and 4 couplings per cell, supercells of some thousands of spins): 23 s on 16 vCPUs (AMD EPYC).", "Together these used 6.2 vCPU-hours."]}}